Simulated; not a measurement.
{"film": "RuAl", "face": "RuAl(110)", "precursor": "Ru(acac)3", "co_reactants": ["Al(CH3CH(CH2)CH3)3"], "abbreviations": {"CH3CH(CH2)CH3": "isobutyl, C4H9", "Hacac": "acetylacetone (enol), C5H8O2", "acac": "acetylacetonate, C5H7O2"}, "about": "A calculated cycle of thermal atomic layer deposition (ALD), in growth on one face of the film itself, so it says nothing of nucleation on another material. Its values are calculated, and use a measurement only where they say so. The precursor and the process may never have been tried, and volatility wasn't calculated. * marks an adsorbed species, (g) a gas and (s) a solid. Formulas show which atoms are joined, and no multiple bonds.", "caveat": "In rev-vdW-DF2's tests of this slab with Cl, CO and an adatom, a finer k-mesh than the energies' moved an energy of adsorption by up to 0.007 eV (0.4%), a wider cell (where the site was the same) by 0.01 eV (0.6%), and more held layers by 0.05 eV (2.7%), where the percentages are of those energies' mean size. The clean slab has no moment in rev-vdW-DF2, but r²SCAN+rVV10 has a magnetic state that is 1 meV an atom lower, which isn't used.", "series": ["Thermal ALD on RuAl(110) with Al(CH3CH(CH2)CH3)3, in which the metal's precursor changes", "Thermal ALD on RuAl(110) from Ru(acac)3, in which the co-reactant changes", "Thermal ALD from Ru(acac)3 and Al(CH3CH(CH2)CH3)3, in which the film or its face changes"], "conditions": "Ru(acac)3 at 10 Pa for 2 s, then Al(CH3CH(CH2)CH3)3 at 100 Pa for 10 s, each followed by 5 s in vacuum.", "method": {"slab": "The slab was cut from the crystal at rev-vdW-DF2's lattice (a = 2.993 Å), and is 6.3 Å thick, with its lowest 50% of atoms held and Al and Ru outermost. In rev-vdW-DF2 its surface energy is 42% above that of the lowest face that was tried, (100), at chemical potentials midway between those of the film's equilibria with its two neighbouring solids.", "dft": "Plane-wave PAW DFT in our DFT code. Each adsorbed fragment and each step was calculated alone on a slab about 11 to 14 Å wide. Learned potentials proposed poses and paths, and rev-vdW-DF2 gave the structures and the adsorbates' harmonic vibrations. r²SCAN+rVV10, optB88-vdW and RPBE are single points on those. optB88-vdW is close kin to rev-vdW-DF2, so their agreement shows little. RPBE has no dispersion, and can leave a molecule unbound on those structures, which acts as a false barrier to its landing, so its kinetics means little for bulky precursors.", "network": "The steps were listed by rule: the loss of each ligand, the scissions of small fragments, chosen transfers of H and of ligands, and the ways to volatile products. A step outside that list may be faster. A metal complex or silane that any of our cycles doses is taken only in the pose in which it lands, even where a step makes it on the face. Some have a form that is lower by 0.2 to about 2 eV, so such a step can be far too slow. A larger ligand breaks down only by the one or two routes that a rough search with the learned potential PET-MAD found easiest, and takes H in one order. That choice matters: for one Ru precursor, adding other cycles' carbon fragments cut the growth 7 to 600 times, and the precursor's own deposition thousands of times. The co-reactant by itself runs on all this cycle's steps, which depend on the precursor's ligands, so its own deposit, and whether growth counts as self-limited, can differ greatly between cycles on one face.", "rates": "Harmonic transition-state theory, on the adsorbates' own modes less a saddle's lowest, with those under 50 cm⁻¹ raised to that, and ideal gases with their full entropy. There's no tunnelling, and equivalent paths count once. Diffusion and a molecule's landing in its adsorbed state are assumed to have no barrier. An atom joins or leaves a solid, with no barrier, as a bare adatom. On a flat face a lone one usually lies well above the solid, so the last ligand may leave more easily at a real step or island. A metal atom can also do so with one of the face's O, as at a kink, and in a further run with one halogen. Either can give etching, which may or may not be real. Where DFT's layers of a compound film's own elements, or of Al or Zn, gather into islands, atoms also pass straight between those and the solids, which can speed etching as well as growth, though a step's values are a lone adatom's. Other atoms first have to leave theirs.", "simulation": "Our own mean-field rate equations, with 15 sites a nm² and nothing fitted to measurements, ran from the clean face for up to 100 cycles. Residues can go on building up for thousands, so even a growth that isn't marked as still changing may later fall, or stop. By-products never return, one with a metal, Si or B but no C or H leaves no faster than its vapour pressure in that functional allows (where it isn't also a reactant, and the calculated solids and 100 Pa of O2 can make it up; RPBE's is often many powers of ten above the others', and can give false etching), and the face keeps its structure. In a cycle, residues stay on top and block the face, and a solid that their chemical potentials favour is only noted. The precursor was also run by itself, on the steps that all its cycles on this face share, and once more with its metal's carbides, nitrides, oxides and phosphides free to grow and one atomic layer of the film within reach. Any carbon of its own can also become graphite, with no barrier, in a third such run, and in no other. In those three its own O, and its N except on a nitride, are crowded as its other fragments are. No other solid has a surface of its own, so the model can miss the growth of an oxide that ends a real window. The cycles ended sooner only where they repeated exactly, or were very slow to integrate. Any others are marked as still changing if their deposit varied by over 5% plus 0.005 atoms a nm² in the last 30, unless they swing. A swing's mean can depend on the time steps. The metal and each calculated compound of the film's two elements can grow, with no barrier to nucleation or to mixing, though a bare metal atom reaches a compound only through its pure solid, and one atomic layer of the earlier film can react in each cycle, or in the whole of a reactant's run by itself. Many windows rest on that depth. Bare foreign adatoms that are under 1e-20 a site name no solid, unless the face also holds islands of them, or bare carbon chains.", "crowding": "A fragment's binding weakens as in DFT's layers of it, or of one with the same two or more atoms other than H, and steeply beyond the densest, which a small cell can make too sharp for a large ligand. Any other, and NH3, is raised by the layer's spreading pressure times its van der Waals footprint, and if it's volatile by at most its binding. Any attraction in DFT's layers is left out, unless single atoms gather into islands. A gas with a calculated vapour pressure counts as volatile above 1e-4 Pa, a sharp switch that can itself start or stop the growth. Only this cycle's own layers lend their curves, so another cycle on this face may crowd the same fragment differently. A molecule that may lie on top of the layer takes almost no room, so one that evaporates slowly can pile up past a layer. A metal complex's saddle is raised as its reactants are, and any other by the mean of its two sides. There are no hydrogen bonds between unlike species, so NH3 and H2O are hindered too much. In 5678 of our rev-vdW-DF2 calculations of a fragment or a saddle in a layer of another, made after this rule was chosen, the mean rise was 0.52 eV, and 0.80 eV by this rule, whose mean error was 0.50 eV (77% of the rises' mean size). 40% of those layers were of O, CO, Cl or F, and 75% on pure metals. A full layer can jam, since a step's products need their whole size in it, which can give a false lack of growth. Growth can be very sensitive to those sizes: making one residue 7% smaller cut one cycle's a hundredfold, and giving fragments that differ only in H their own sizes, in place of one, moved some onsets by over 200 K, in several functionals alike. The model also assumes that H crowds only H, that bare metal atoms crowd only each other, that a co-reactant's own O, N, halogen, Si, B, Al or Zn species crowd only each other (but for O beside a halide or oxide precursor), and that all the rest crowd each other. In DFT's layers those groups do crowd each other. The assumption stands in for a real layer's defects and for reactions on top of it, so the groups' amounts can add up to more than a real face holds. One further run has a single group. Where a layer was calculated in two cells, and its lone fragment binds more strongly in the wider one than in the narrower, that gain is left out, as is any smaller repulsion."}, "checks_against_measurements": ["This model missed our pass mark against published processes (70% of each outcome right, and temperatures within 50 K, better than guessing their median and 75% in order). So did an earlier version, whose cases guided its changes. It ran at its own doses, on flat faces, and is fitted to no case, but wasn't built blind to any. Growth counted, self-limited or not, at any temperature that the paper tried, unless one foreign solid stayed favoured. The figures are rev-vdW-DF2's. Its new cases are too few for a pass. Of 6 processes that grew the metal, it grew it in 3, but all of those are just old cases with one more dose. In 6 that grew an oxide or a nitride, it grew no metal, but nothing else either. For 7 precursors, its temperatures of decomposition were a mean 219 K from the published ones (42% of the absolute temperature; +162 K with its sign), or 120 K (23%; +40 K) if their carbon can become graphite, against 85 K for guessing their median. Many of the published ones are only upper bounds, and one is disputed. On the old cases, which are no test of the changes, it grew the metal in 19 of the 24 that did (RPBE in 4, and rev-vdW-DF2 in 2 if every adsorbate crowds every other), and wrongly in 3 of the 11 that didn't. It was off by 78 K (16%; +58 K) in 18 lowest reported temperatures of growth, against 47 K for guessing, and by 267 K (50%; +255 K) in 8 of decomposition, or 126 K (24%; +37 K) with graphite, against 86 K. Temperatures outside 50 to 650 °C count as those ends, and without graphite 9 of the 15 precursors didn't decompose below 650 °C. Most of the processes that grew the metal burn the ligands of Ru, Rh or Ir, and none confirms the model's growth from a chloride, or of a silicide or an aluminide.", "The model also missed our pass mark on published processes for Co, Cu, Ni, Pt, W and four nitrides, with no silicide or aluminide among them. They were listed beforehand, but the model was then changed after runs on closely related cycles, and a few weren't calculated. In rev-vdW-DF2 it grew the metal in 13 of 15 that did (7 if every adsorbate crowds every other, and 4 in RPBE), though two of those were only a Cu precursor's own decomposition. The count stayed at 13 until more of nitrogen's steps were added, which made it 14, but that came after these results had been seen, so the gain is no test. It grew the metal in just 2 of 12 more that had been set aside as poorer tests. It grew a conducting nitride in 2 of 10 that did, and only from 450 °C. Of 28 that gave an oxide, another nitride or nothing, it wrongly grew the conductor in 11 (4 with that crowding), and nothing in 14. With O₂ or O₃ as the only co-reactant, all 12 processes of Co, Cu, Ni and W really gave oxides, but it gave the metal in 7. It was off by a mean 122 K (23% of the absolute temperature; +89 K with its sign) in 11 lowest reported temperatures of growth, most of all on the nitrides, against 79 K for guessing their median. In 11 temperatures of decomposition, many only bounds and none on Cu or Ni, it was off by 264 K (51%; +264 K), or 135 K (26%; +84 K) with graphite, against 66 K. Those figures count as 650 °C the 2 that didn't grow below that, and the 7 that didn't decompose (1 with graphite).", "Against the tabulated enthalpies of 26 whole reactions of 12 precursors (halides, carbonyls and RuO₄), for each molecule of precursor, the mean absolute error was 1.57 eV (47% of the mean size) in rev-vdW-DF2, 1.59 (47%) in r²SCAN+rVV10, 1.94 (57%) in optB88-vdW and 1.76 (52%) in RPBE. Every one was too far uphill in every method, so the methods' spread doesn't show this error. VASP repeated three of them in all but RPBE, and was a further 0.05 to 0.36 eV uphill (2% to 13% of the error). In rev-vdW-DF2, 93 differences between them of over 0.3 eV (5.1 on average) were 15% off, and 95% had the right sign. So rev-vdW-DF2 missed our pass mark (0.5 eV and 15%). For 3 that burn two precursors' ligands, the mean absolute error was 5.53 eV (8.9% of the mean size) in rev-vdW-DF2, 4.46 (7.1%) in r²SCAN+rVV10, 5.67 (9.1%) in optB88-vdW and 4.88 (7.8%) in RPBE. So rev-vdW-DF2 missed our pass mark (the same).", "Against 15 barriers of small molecules on Ru, Rh, Ir and NiAl, derived from measurements (three are those of functionals that match molecular beams, one of them RPBE), the mean absolute error was 0.41 eV (46% of the mean size) in rev-vdW-DF2, 0.50 (55%) in r²SCAN+rVV10, 0.35 (39%) in optB88-vdW and 0.16 (18%) in RPBE. On average rev-vdW-DF2 put the 7 from the gas 0.56 eV (77%) too low, the 5 splittings on the surface 0.29 eV (31%) too low and the 3 recombinations 0.28 eV (22%) too high. In rev-vdW-DF2, 29 differences between them of over 0.2 eV (0.87 on average) were 58% off, and 86% had the right sign. So rev-vdW-DF2 missed our pass mark (0.2 eV and 25%, with differences under 50% off and 85% right in sign). RPBE met it. Trends between faces are barely tested. No measured case had a halogen, a precursor or a large ligand, or was on Mo or a silicide.", "Against 9 binding energies of H, O and small molecules on Ru, Rh and Ir, derived from measurements, the mean absolute error was 0.33 eV (29% of the mean size) in rev-vdW-DF2, 0.49 (43%) in r²SCAN+rVV10, 0.33 (29%) in optB88-vdW and 0.29 (25%) in RPBE. In rev-vdW-DF2, all of them were too strong. RPBE's error is mostly that of NH₃ and two alkanes, which it binds too weakly or not at all. In rev-vdW-DF2, 7 differences between them of over 0.2 eV (0.61 on average) were 25% off, and 100% had the right sign. So rev-vdW-DF2 missed our pass mark (0.2 eV and 25%, with differences under 50% off and 85% right in sign). Trends between faces are barely tested. No measured case had a halogen, a precursor or a large ligand, or was on Mo or a compound."], "this_network": {"fragments": 109, "steps": {"with a saddle": 140, "with no saddle on their lowest proposed path": 1, "with an estimated top": 3, "dropped, since a fragment of theirs falls apart by itself": 1}, "layers": 14}, "how_steps_are_given": "Each functional's list is the reaction energy and the barrier (electronic, in eV), and log10 of the rate constant per second at 200, 300 and 400 °C. All are for the bare face, and count from reactants that lie apart, so crowding changes them. A rate is the constant times each reactant's coverage, and a landing's is for one site at its dose's pressure. The bonds and the prefactor are rev-vdW-DF2's, and the prefactor goes with the electronic barrier at 300 °C. The lists of fastest steps rank only scissions, chosen transfers and desorption, and not additions or most other reverse steps, which may be faster.", "cycle": {"simulation": "rev-vdW-DF2's at 400 °C", "outcome": "no growth of RuAl, with solid C favoured", "route": "A closed route for one unit of film, which doesn't run at any useful rate. It's pieced together from the commonest steps in any of that simulation's cycles, with a preference for taking up a co-reactant and for ordinary by-products.", "net": {"reaction": "Ru(acac)3(g) + 4 Al(CH3CH(CH2)CH3)3(g) → RuAl(s) + 3 Al(CH3CH(CH2)CH3)2(acac)(g) + 6 CH3C(CH2)CH3(g) + 3 H2(g)", "electronic energy, and free energy at 200, 300 and 400 °C with each gas at 1 bar, in eV": {"rev-vdW-DF2": [-4.15, -9.73, -10.72, -11.71], "r²SCAN+rVV10": [-3.88, -9.46, -10.45, -11.44], "optB88-vdW": [-4.02, -9.6, -10.59, -11.58], "RPBE": [-5.02, -10.6, -11.59, -12.59]}, "agreement": "The functionals agree on the sign at 300 °C, where they differ by up to 1.14 eV, or 11% of its mean size.", "by_other_methods": {"about": "Enthalpy at 298 K, partly from measurement. The gases and the solid's free atoms are in each method, in Gaussians, with rev-vdW-DF2's vibrations. The atoms condense by their elements' measured enthalpies of sublimation (CRC Handbook, 2000), and a compound forms from its elements in rev-vdW-DF2. It has no spin–orbit coupling, whose lowering of a heavy atom would put deposition further downhill. No rate or simulation uses it. Against the tabulated enthalpies of 12 reductions of gaseous halides and oxides by H₂, the mean absolute error was 0.46 eV (20% of the mean size) in ωB97M-V, 0.55 (23%) in ωB97M(2) and 0.35 (15%) in CCSD(T). So ωB97M-V missed our pass mark (0.5 eV and 15%). On the 26 reactions by which the slabs' methods were checked, the mean absolute error was 0.72 eV (21% of the mean size) in ωB97M-V, 0.85 (25%) in ωB97M(2) and 0.32 (9.4%) in CCSD(T). On the 3 that burn ligands, the mean absolute error was 1.68 eV (2.7% of the mean size) in ωB97M-V, 1.68 (2.7%) in ωB97M(2) and 0.32 (2.1%) in CCSD(T) (on the 1 that gave a value). No scored case had Rh or Ir.", "enthalpy_at_25_°C_eV": {"ωB97M-V": -4.88, "ωB97M(2)": -4.44}}}, "doses": [{"dose": "Ru(acac)3", "sum": "3 Al(s) + Ru(acac)3(g) + Al* → RuAl(s) + 3 Al(acac)*", "steps": [{"step": "Ru(acac)3(g) → Ru(acac)3*", "rev-vdW-DF2": [-3.98, 0.0, 3.6, 3.6, 3.5], "r²SCAN+rVV10": [-4.4, 0.0, 3.6, 3.6, 3.5], "optB88-vdW": [-4.01, 0.0, 3.6, 3.6, 3.5], "RPBE": [0.01, 0.01, -5.8, -5.8, -5.7]}, {"step": "Ru(acac)3* → Ru(acac)2* + acac*", "rev-vdW-DF2": [-1.2, 0.38, 8.3, 9.0, 9.5], "r²SCAN+rVV10": [-1.26, 0.37, 8.4, 9.1, 9.6], "optB88-vdW": [-0.9, 0.5, 6.9, 7.9, 8.5], "RPBE": [-0.43, 0.23, 9.8, 10.2, 10.6], "bonds_at_the_saddle": "Ru–O 3.01 Å", "log10_prefactor": 12.3}, {"step": "Ru(acac)2* → Ru(CH3C(O)CHC(CH2)O)(acac)* + H*", "rev-vdW-DF2": [-0.44, 0.66, 9.2, 10.3, 11.1], "r²SCAN+rVV10": [-0.42, 0.66, 9.2, 10.3, 11.1], "optB88-vdW": [-0.51, 0.58, 10.1, 11.0, 11.7], "RPBE": [-1.0, 0.08, 13.0, 13.1, 13.1], "bonds_at_the_saddle": "C–H 1.44 Å", "log10_prefactor": 16.1}, {"step": "Ru(CH3C(O)CHC(CH2)O)(acac)* → Ru(acac)* + CH3C(O)CHC(CH2)O*", "rev-vdW-DF2": [0.06, 0.71, 5.4, 6.8, 7.7], "r²SCAN+rVV10": [0.02, 0.62, 6.4, 7.6, 8.4], "optB88-vdW": [0.19, 0.72, 5.3, 6.7, 7.6], "RPBE": [0.53, 0.56, 6.8, 7.8, 8.6], "bonds_at_the_saddle": "Ru–O 2.92 Å", "log10_prefactor": 13.0}, {"step": "Ru(acac)* → Ru* + acac*", "rev-vdW-DF2": [-0.04, 0.48, 7.3, 8.2, 8.8], "r²SCAN+rVV10": [-0.04, 0.59, 6.2, 7.3, 8.0], "optB88-vdW": [-0.03, 0.48, 7.3, 8.2, 8.8], "RPBE": [0.09, 0.69, 5.1, 6.4, 7.2], "bonds_at_the_saddle": "Ru–O 2.77 Å", "log10_prefactor": 12.4}, {"step": "CH3C(O)CHC(CH2)O* + H* → acac*", "rev-vdW-DF2": [0.18, 0.66, 5.9, 7.2, 8.0], "r²SCAN+rVV10": [0.32, 0.61, 6.4, 7.6, 8.4], "optB88-vdW": [0.11, 0.67, 5.7, 7.0, 7.9], "RPBE": [0.02, 0.66, 5.9, 7.2, 8.0], "bonds_at_the_saddle": "C–H 1.52 Å", "log10_prefactor": 12.9}, {"step": "Al(s) → Al*", "times": "3", "reaction_energy_eV": {"rev-vdW-DF2": -0.88, "r²SCAN+rVV10": -0.86, "optB88-vdW": -0.93, "RPBE": -0.63}}, {"step": "Al* + acac* → Al(acac)*", "times": "3", "note": "Its top is the highest of several saddles.", "rev-vdW-DF2": [-0.43, 0.76, 5.5, 6.9, 7.9], "r²SCAN+rVV10": [-0.45, 0.84, 4.6, 6.2, 7.2], "optB88-vdW": [-0.59, 0.73, 5.8, 7.1, 8.1], "RPBE": [-1.57, 0.79, 5.2, 6.7, 7.7], "bonds_at_the_saddle": "Al–O 2.69 Å", "log10_prefactor": 13.6}, {"step": "Ru* → Ru(s)", "reaction_energy_eV": {"rev-vdW-DF2": -1.53, "r²SCAN+rVV10": -1.58, "optB88-vdW": -1.46, "RPBE": -1.42}}, {"step": "Ru(s) + Al* → RuAl(s)", "reaction_energy_eV": {"rev-vdW-DF2": -0.38, "r²SCAN+rVV10": -0.54, "optB88-vdW": -0.37, "RPBE": -0.63}}]}, {"dose": "Al(CH3CH(CH2)CH3)3", "sum": "4 Al(CH3CH(CH2)CH3)3(g) + 3 Al(acac)* → 3 Al(s) + 3 Al(CH3CH(CH2)CH3)2(acac)(g) + Al* + 6 CH3C(CH2)CH3(g) + 3 H2(g)", "steps": [{"step": "Al(CH3CH(CH2)CH3)3(g) → Al(CH3CH(CH2)CH3)3*", "times": "4", "rev-vdW-DF2": [-2.67, 0.0, 4.8, 4.7, 4.7], "r²SCAN+rVV10": [-3.06, 0.0, 4.8, 4.7, 4.7], "optB88-vdW": [-2.66, 0.0, 4.8, 4.7, 4.7], "RPBE": [-0.14, 0.0, -0.3, -0.6, -0.8]}, {"step": "Al(CH3CH(CH2)CH3)3* → Al(CH3CH(CH2)CH3)2* + CH3CH(CH2)CH3*", "times": "4", "rev-vdW-DF2": [-0.38, 0.17, 12.3, 12.6, 12.8], "r²SCAN+rVV10": [-0.48, 0.23, 11.7, 12.1, 12.3], "optB88-vdW": [-0.22, 0.18, 12.2, 12.5, 12.7], "RPBE": [-0.51, 0.1, 13.0, 13.1, 13.1], "bonds_at_the_saddle": "Al–C 3.21 Å", "log10_prefactor": 14.0}, {"step": "Al(CH3CH(CH2)CH3)2* → Al(CH3CH(CH2)CH3)* + CH3CH(CH2)CH3*", "times": "4", "rev-vdW-DF2": [-0.33, 0.16, 10.6, 10.9, 11.1], "r²SCAN+rVV10": [-0.42, 0.17, 10.4, 10.7, 11.0], "optB88-vdW": [-0.2, 0.14, 10.7, 11.0, 11.2], "RPBE": [-0.42, 0.14, 10.7, 11.0, 11.2], "bonds_at_the_saddle": "Al–C 2.50 Å", "log10_prefactor": 12.3}, {"step": "Al(CH3CH(CH2)CH3)* → Al* + CH3CH(CH2)CH3*", "times": "4", "rev-vdW-DF2": [0.07, 0.85, 3.9, 5.4, 6.4], "r²SCAN+rVV10": [0.02, 0.93, 3.0, 4.6, 5.8], "optB88-vdW": [0.25, 0.93, 3.0, 4.6, 5.8], "RPBE": [0.7, 1.26, -0.5, 1.7, 3.3], "bonds_at_the_saddle": "Al–C 2.51 Å", "log10_prefactor": 12.8}, {"step": "Al(acac)* + CH3CH(CH2)CH3* → Al(CH3CH(CH2)CH3)(acac)*", "times": "3", "rev-vdW-DF2": [-0.21, 2.5, 4.2, 5.4], "r²SCAN+rVV10": [-0.25, 0.94, 2.4, 4.1, 5.3], "optB88-vdW": [-0.26, 0.83, 3.5, 5.0, 6.1], "RPBE": [0.69, 1.24, -0.9, 1.4, 3.0], "bonds_at_the_saddle": "Al–C 2.46 Å", "log10_prefactor": 12.3}, {"step": "Al(CH3CH(CH2)CH3)(acac)* + CH3CH(CH2)CH3* → Al(CH3CH(CH2)CH3)2(acac)*", "times": "3", "rev-vdW-DF2": [0.64, 1.25, -2.0, 0.5, 2.3], "r²SCAN+rVV10": [0.77, 1.44, -4.1, -1.1, 0.9], "optB88-vdW": [0.44, 1.09, -0.4, 1.9, 3.5], "RPBE": [0.51, 1.08, -0.3, 2.0, 3.6], "bonds_at_the_saddle": "Al–C 2.35 Å", "log10_prefactor": 11.5}, {"step": "Al(CH3CH(CH2)CH3)2(acac)* → Al(CH3CH(CH2)CH3)2(acac)(g)", "times": "3", "rev-vdW-DF2": [2.47, 2.47, -5.3, -0.5, 2.8], "r²SCAN+rVV10": [2.91, 2.91, -10.1, -4.5, -0.5], "optB88-vdW": [2.42, 2.42, -4.8, -0.1, 3.2], "RPBE": [-0.61, 0.0, 13.0, 13.1, 13.1], "log10_prefactor": 21.2}, {"step": "CH3CH(CH2)CH3* → CH3C(CH2)CH3* + H*", "times": "6", "rev-vdW-DF2": [-0.44, 0.09, 13.0, 13.0, 13.1], "r²SCAN+rVV10": [-0.46, 0.09, 12.9, 13.0, 13.0], "optB88-vdW": [-0.42, 0.11, 12.7, 12.8, 12.9], "RPBE": [-0.34, 0.13, 12.5, 12.6, 12.7], "bonds_at_the_saddle": "C–H 1.53 Å", "log10_prefactor": 13.8}, {"step": "CH3C(CH2)CH3* → CH3C(CH2)CH3(g)", "times": "6", "rev-vdW-DF2": [1.28, 1.28, 4.2, 6.5, 8.1], "r²SCAN+rVV10": [1.46, 1.46, 2.3, 4.9, 6.8], "optB88-vdW": [1.2, 1.2, 5.0, 7.2, 8.7], "RPBE": [0.19, 0.19, 13.0, 13.1, 13.1], "log10_prefactor": 17.8}, {"step": "2 H* → H2*", "times": "3", "rev-vdW-DF2": [0.52, 0.54, 7.8, 8.9, 9.7], "r²SCAN+rVV10": [0.66, 0.67, 6.3, 7.7, 8.7], "optB88-vdW": [0.5, 0.53, 8.0, 9.1, 9.9], "RPBE": [0.49, 0.51, 8.1, 9.2, 10.0], "bonds_at_the_saddle": "H–H 1.18 Å", "log10_prefactor": 13.7}, {"step": "H2* → H2(g)", "times": "3", "rev-vdW-DF2": [0.78, 0.78, 6.4, 7.8, 8.7], "r²SCAN+rVV10": [0.94, 0.94, 4.7, 6.4, 7.5], "optB88-vdW": [0.69, 0.69, 7.4, 8.6, 9.4], "RPBE": [0.56, 0.56, 8.7, 9.7, 10.4], "log10_prefactor": 14.7}, {"step": "Al* → Al(s)", "times": "3", "reaction_energy_eV": {"rev-vdW-DF2": 0.88, "r²SCAN+rVV10": 0.86, "optB88-vdW": 0.93, "RPBE": 0.63}}]}]}, "competing_reactions": {"fastest_steps_of_each_reactant_and_ligand": {"Ru(acac)3*": [{"step": "Ru(acac)3* → Ru(CH3C(O)CHC(CH2)O)(acac)2* + H*", "rev-vdW-DF2": [-0.62, 0.32, 10.2, 10.5, 10.8], "r²SCAN+rVV10": [-0.81, 0.26, 10.8, 11.0, 11.2], "optB88-vdW": [-0.34, 0.45, 8.8, 9.4, 9.8], "RPBE": [0.42, 0.62, 6.9, 7.9, 8.5], "bonds_at_the_saddle": "C–H 1.46 Å", "log10_prefactor": 13.3}, {"step": "Ru(acac)3* → Ru(acac)2* + acac*", "values": "as above"}, {"step": "Ru(acac)3* + H* → Ru(acac)2* + Hacac*", "note": "Its top isn't a converged saddle, but is held where a learned potential's was.", "rev-vdW-DF2": [-0.41, 1.5, -1.4, 1.3, 3.1], "r²SCAN+rVV10": [-0.29, 1.6, -2.5, 0.4, 2.4], "optB88-vdW": [-0.1, 1.59, -2.3, 0.5, 2.5], "RPBE": [0.32, 1.9, -5.7, -2.3, 0.1], "log10_prefactor": 14.4}, {"step": "Ru(acac)3* → Ru(acac)3(g)", "rev-vdW-DF2": [3.98, 3.98, -20.1, -12.7, -7.5], "r²SCAN+rVV10": [4.4, 4.4, -24.6, -16.4, -10.6], "optB88-vdW": [4.01, 4.01, -20.4, -12.9, -7.7], "RPBE": [-0.01, 0.0, 13.0, 13.1, 13.1], "log10_prefactor": 22.3}], "Al(CH3CH(CH2)CH3)3*": [{"step": "Al(CH3CH(CH2)CH3)3* → Al(CH3CH(CH2)CH3)2* + CH3CH(CH2)CH3*", "values": "as above"}, {"step": "Al(CH3CH(CH2)CH3)3* → Al(CH3CH(CH2)CH3)3(g)", "rev-vdW-DF2": [2.67, 2.67, -8.9, -3.8, -0.3], "r²SCAN+rVV10": [3.06, 3.06, -13.0, -7.2, -3.2], "optB88-vdW": [2.66, 2.66, -8.8, -3.8, -0.3], "RPBE": [0.14, 0.14, 13.0, 13.1, 13.1], "log10_prefactor": 19.6}], "acac*": [{"step": "acac* → CH3C(O)CHC(CH2)O* + H*", "rev-vdW-DF2": [-0.18, 0.48, 8.9, 9.6, 10.1], "r²SCAN+rVV10": [-0.32, 0.3, 10.8, 11.2, 11.4], "optB88-vdW": [-0.11, 0.57, 7.9, 8.8, 9.4], "RPBE": [-0.02, 0.64, 7.1, 8.1, 8.8], "bonds_at_the_saddle": "C–H 1.52 Å", "log10_prefactor": 13.8}, {"step": "acac* → CH3CCHC(CH3)O* + O*", "rev-vdW-DF2": [-0.51, 0.51, 8.3, 9.1, 9.8], "r²SCAN+rVV10": [-0.71, 0.58, 7.5, 8.5, 9.2], "optB88-vdW": [-0.53, 0.45, 8.9, 9.6, 10.2], "RPBE": [-0.45, 0.55, 7.8, 8.8, 9.5], "bonds_at_the_saddle": "C–O 1.94 Å", "log10_prefactor": 13.6}, {"step": "acac* → CH3C(CH)O* + CH3CO*", "rev-vdW-DF2": [-0.35, 0.74, 6.1, 7.4, 8.3], "r²SCAN+rVV10": [-0.51, 0.77, 5.7, 7.1, 8.1], "optB88-vdW": [-0.3, 0.77, 5.8, 7.1, 8.1], "RPBE": [-0.47, 0.64, 7.1, 8.3, 9.1], "bonds_at_the_saddle": "C–C 1.81 Å", "log10_prefactor": 13.9}], "CH3CH(CH2)CH3*": [{"step": "CH3CH(CH2)CH3* → CH3C(CH2)CH3* + H*", "values": "as above"}]}, "the_precursor_alone": {"about": "One dose and purge of the precursor on the clean face at 400 °C, in rev-vdW-DF2's simulation.", "gases_given_off_less_taken_up_per_nm2": {"H2(g)": 19, "CO(g)": 11, "Ru(acac)3(g)": -2.1, "CO2(g)": 0.12}, "left_on_each_nm2": {"CCCC*": 4.0, "Al(acac)*": 0.98, "Al*": 0.15, "CCC*": 0.11, "C*": 0.084}, "one_of_its_routes": "RuAl(s) + Ru(acac)3(g) → 2 Ru(s) + Al(acac)* + 3/2 CCCC* + 4 CO(g) + 7 H2(g)", "steps": [{"step": "Ru(acac)3(g) → Ru(acac)3*", "values": "as above"}, {"step": "Ru(acac)3* → Ru(acac)2* + acac*", "values": "as above"}, {"step": "Ru(acac)2* → Ru(CH3C(O)CHC(CH2)O)(acac)* + H*", "values": "as above"}, {"step": "Ru(CH3C(O)CHC(CH2)O)(acac)* → Ru(acac)* + CH3C(O)CHC(CH2)O*", "values": "as above"}, {"step": "Ru(acac)* → Ru(CH3C(O)CHC(CH2)O)* + H*", "rev-vdW-DF2": [-0.5, 0.27, 11.1, 11.3, 11.5], "r²SCAN+rVV10": [-0.69, 0.17, 12.1, 12.1, 12.2], "optB88-vdW": [-0.34, 0.36, 10.1, 10.5, 10.8], "RPBE": [-0.29, 0.46, 9.0, 9.6, 10.0], "bonds_at_the_saddle": "C–H 1.44 Å", "log10_prefactor": 13.6}, {"step": "Ru(CH3C(O)CHC(CH2)O)* → Ru* + CH3C(O)CHC(CH2)O*", "rev-vdW-DF2": [0.28, 0.7, 5.6, 6.9, 7.9], "r²SCAN+rVV10": [0.34, 0.7, 5.5, 6.9, 7.8], "optB88-vdW": [0.21, 0.61, 6.5, 7.7, 8.5], "RPBE": [0.36, 0.79, 4.6, 6.1, 7.2], "bonds_at_the_saddle": "Ru–O 2.33 Å", "log10_prefactor": 13.1}, {"step": "CH3C(O)CHC(CH2)O* → CH2C(O)CHC(CH2)O* + H*", "times": "2", "rev-vdW-DF2": [-0.16, 0.41, 9.8, 10.3, 10.7], "r²SCAN+rVV10": [-0.25, 0.29, 11.1, 11.4, 11.6], "optB88-vdW": [-0.07, 0.53, 8.6, 9.3, 9.8], "RPBE": [0.04, 0.47, 9.2, 9.8, 10.2], "bonds_at_the_saddle": "C–H 1.42 Å", "log10_prefactor": 13.9}, {"step": "CH2C(O)CHC(CH2)O* → CH2C(O)CHC(CH)O* + H*", "times": "2", "rev-vdW-DF2": [-0.18, 0.29, 11.3, 11.6, 11.8], "r²SCAN+rVV10": [-0.35, 0.21, 12.2, 12.4, 12.5], "optB88-vdW": [-0.13, 0.35, 10.6, 11.1, 11.4], "RPBE": [-0.26, 0.22, 12.1, 12.3, 12.4], "bonds_at_the_saddle": "C–H 1.61 Å", "log10_prefactor": 14.2}, {"step": "CH2C(O)CHC(CH)O* → CH2CCHC(CH)O* + O*", "times": "2", "rev-vdW-DF2": [-0.4, 0.85, 4.6, 6.1, 7.1], "r²SCAN+rVV10": [-0.44, 0.8, 5.2, 6.5, 7.5], "optB88-vdW": [-0.42, 0.88, 4.3, 5.8, 6.9], "RPBE": [-0.23, 0.94, 3.6, 5.2, 6.4], "bonds_at_the_saddle": "C–O 1.91 Å", "log10_prefactor": 13.5}, {"step": "CH2CCHC(CH)O* → CH2CCHCO* + CH*", "times": "2", "rev-vdW-DF2": [-0.32, 0.49, 8.3, 9.2, 9.8], "r²SCAN+rVV10": [-0.53, 0.4, 9.3, 10.0, 10.5], "optB88-vdW": [-0.2, 0.56, 7.6, 8.6, 9.3], "RPBE": [-0.36, 0.5, 8.3, 9.1, 9.8], "bonds_at_the_saddle": "C–C 1.99 Å", "log10_prefactor": 13.5}, {"step": "CH2CCHCO* → CHCCHCO* + H*", "times": "2", "rev-vdW-DF2": [-0.62, 0.08, 13.0, 13.0, 13.1], "r²SCAN+rVV10": [-0.71, 0.07, 13.0, 13.1, 13.1], "optB88-vdW": [-0.58, 0.12, 12.5, 12.6, 12.7], "RPBE": [-0.58, 0.1, 12.7, 12.8, 12.9], "bonds_at_the_saddle": "C–H 1.47 Å", "log10_prefactor": 13.7}, {"step": "CHCCHCO* → CHCCH* + CO*", "times": "2", "rev-vdW-DF2": [-0.19, 0.71, 6.3, 7.6, 8.5], "r²SCAN+rVV10": [-0.2, 0.75, 5.9, 7.3, 8.2], "optB88-vdW": [-0.2, 0.71, 6.3, 7.6, 8.5], "RPBE": [-0.5, 0.47, 8.9, 9.7, 10.3], "bonds_at_the_saddle": "C–C 1.81 Å", "log10_prefactor": 13.9}, {"step": "CHCCH* → CHCC* + H*", "times": "2", "rev-vdW-DF2": [-0.28, 0.6, 8.1, 9.0, 9.7], "r²SCAN+rVV10": [-0.42, 0.56, 8.5, 9.4, 10.0], "optB88-vdW": [-0.26, 0.63, 7.8, 8.8, 9.5], "RPBE": [-0.22, 0.66, 7.4, 8.5, 9.3], "bonds_at_the_saddle": "C–H 1.53 Å", "log10_prefactor": 14.3}, {"step": "CHCC* → CCC* + H*", "times": "2", "rev-vdW-DF2": [0.17, 0.91, 4.9, 6.4, 7.4], "r²SCAN+rVV10": [0.06, 0.89, 5.1, 6.6, 7.6], "optB88-vdW": [0.23, 0.98, 4.1, 5.7, 6.9], "RPBE": [0.24, 0.98, 4.1, 5.8, 6.9], "bonds_at_the_saddle": "C–H 1.55 Å", "log10_prefactor": 14.4}, {"step": "CCC* → C2* + C*", "times": "1/2", "rev-vdW-DF2": [-0.3, 1.0, 2.8, 4.6, 5.9], "r²SCAN+rVV10": [-0.37, 1.02, 2.6, 4.4, 5.7], "optB88-vdW": [-0.32, 1.0, 2.7, 4.6, 5.9], "RPBE": [-0.2, 1.02, 2.6, 4.4, 5.7], "bonds_at_the_saddle": "C–C 1.98 Å", "log10_prefactor": 13.4}, {"step": "C2* → 2 C*", "times": "1/2", "rev-vdW-DF2": [-0.73, 1.11, 1.5, 3.5, 4.9], "r²SCAN+rVV10": [-0.88, 1.13, 1.3, 3.4, 4.8], "optB88-vdW": [-0.63, 1.2, 0.5, 2.7, 4.2], "RPBE": [-0.8, 1.32, -0.7, 1.7, 3.4], "bonds_at_the_saddle": "C–C 1.94 Å", "log10_prefactor": 13.3}, {"step": "CH* → C* + H*", "times": "2", "rev-vdW-DF2": [-0.02, 0.95, 4.3, 5.9, 7.0], "r²SCAN+rVV10": [-0.11, 0.96, 4.2, 5.8, 6.9], "optB88-vdW": [0.02, 1.0, 3.8, 5.5, 6.6], "RPBE": [0.03, 1.01, 3.7, 5.4, 6.6], "bonds_at_the_saddle": "C–H 1.61 Å", "log10_prefactor": 14.3}, {"step": "CCC* + C* → CCCC*", "times": "3/2", "rev-vdW-DF2": [0.07, 1.35, -1.5, 1.0, 2.8], "r²SCAN+rVV10": [0.18, 1.47, -2.8, 0.0, 1.9], "optB88-vdW": [0.06, 1.36, -1.6, 0.9, 2.7], "RPBE": [0.12, 1.35, -1.5, 1.0, 2.8], "bonds_at_the_saddle": "C–C 1.96 Å", "log10_prefactor": 12.9}, {"step": "C* + O* → CO*", "times": "2", "rev-vdW-DF2": [0.01, 1.74, -5.5, -2.3, 0.0], "r²SCAN+rVV10": [0.24, 1.99, -8.2, -4.5, -1.9], "optB88-vdW": [-0.01, 1.74, -5.5, -2.3, 0.0], "RPBE": [-0.45, 1.68, -4.8, -1.7, 0.5], "bonds_at_the_saddle": "C–O 1.71 Å", "log10_prefactor": 13.0}, {"step": "CO* → CO(g)", "times": "4", "rev-vdW-DF2": [2.26, 2.26, -7.7, -3.7, -0.9], "r²SCAN+rVV10": [2.42, 2.42, -9.4, -5.1, -2.1], "optB88-vdW": [2.2, 2.2, -7.1, -3.2, -0.5], "RPBE": [1.9, 1.9, -3.9, -0.5, 1.8], "log10_prefactor": 16.2}, {"step": "2 H* → H2*, with no saddle by assumption", "times": "7", "note": "Many starts of H2* fell apart as they relaxed on the learned potential PET-MAD, so the simulation lets it split and rejoin with no saddle, beside any path that has one. DFT didn't test that.", "reaction_energy_eV": {"rev-vdW-DF2": 0.52, "r²SCAN+rVV10": 0.66, "optB88-vdW": 0.5, "RPBE": 0.49}}, {"step": "H2* → H2(g)", "times": "7", "values": "as above"}, {"step": "Ru* → Ru(s)", "values": "as above"}, {"step": "RuAl(s) → Ru(s) + Al*", "reaction_energy_eV": {"rev-vdW-DF2": 0.38, "r²SCAN+rVV10": 0.54, "optB88-vdW": 0.37, "RPBE": 0.63}}, {"step": "Al* + acac* → Al(acac)*", "values": "as above"}]}, "by_thermodynamics": {"about": "Each reactant's most favourable overall reaction by itself or with the film, whatever its rate, among the calculated solids and this network's gases, by rev-vdW-DF2's free energy at 300 °C.", "Ru(acac)3": {"reaction": "4 RuAl(s) + Ru(acac)3(g) → 2 Al2O3(s) + 5 Ru(s) + 39/4 C(s) + 21/4 CH4(g)", "electronic energy, and free energy at 200, 300 and 400 °C with each gas at 1 bar, in eV": {"rev-vdW-DF2": [-19.97, -21.89, -22.2, -22.49], "r²SCAN+rVV10": [-20.81, -22.72, -23.04, -23.33], "optB88-vdW": [-20.87, -22.78, -23.1, -23.39], "RPBE": [-15.9, -17.81, -18.13, -18.42]}, "agreement": "The functionals agree on the sign at 300 °C, where they differ by up to 4.97 eV, or 23% of its mean size."}, "Al(CH3CH(CH2)CH3)3": {"reaction": "2 RuAl(s) + Al(CH3CH(CH2)CH3)3(g) → Ru2Al3(s) + 21/4 C(s) + 27/4 CH4(g)", "electronic energy, and free energy at 200, 300 and 400 °C with each gas at 1 bar, in eV": {"rev-vdW-DF2": [-3.47, -7.3, -8.0, -8.69], "r²SCAN+rVV10": [-3.66, -7.48, -8.19, -8.87], "optB88-vdW": [-3.37, -7.19, -7.9, -8.58], "RPBE": [-3.77, -7.59, -8.3, -8.98]}, "agreement": "The functionals agree on the sign at 300 °C, where they differ by up to 0.40 eV, or 5% of its mean size."}}, "decomposition_in_the_gas": {"method": "Single points in Gaussian bases in our DFT code, on PBE0-D3(BJ) structures, for the single steps that a search with the learned potential OrbMol-v2 found likeliest. Saddles have transition-state theory's rates, and bonds that break without one a ceiling, from rejoining at every collision. The rates are for 10 Pa of the vapour in 100 Pa of N2, and are forward ones alone, so less is lost where the products rejoin. Surfaces, chains and routes of several steps aren't counted, and can be far faster. Against 5 measured rates of silanes' and aluminium alkyls' eliminations at high pressure, the rates were off by a mean factor of 18.1 in ωB97M-V, 19.8 in PBE0-D3(BJ) and 86.0 in r²SCAN-D4. As free-energy barriers, in ωB97M-V, 8 differences between them of over 0.2 eV (0.68 on average) were 29% off, and 100% had the right sign. So ωB97M-V missed our pass mark (tenfold, with differences under 50% off and 85% right in sign). No transition metal's rate was checked, nor the slowing at low pressure. These rates aren't in the simulation.", "Ru(acac)3": {"fastest_at_400_°C": "Ru(acac)3 → Ru(CH3C(O)CHCO)(acac)2 + CH3", "log10 of a ceiling on the calculated channels' forward rate per second at 200, 300 and 400 °C": {"ωB97M-V": [-11.2, -6.0, -2.2], "PBE0-D3(BJ)": [-10.8, -5.5, -1.7], "r²SCAN-D4": [-7.6, -3.1, 0.1], "ωB97M(2)": [-9.3, -4.5, -1.1]}}, "Al(CH3CH(CH2)CH3)3": {"fastest_at_400_°C": "Al(CH3CH(CH2)CH3)3 → AlH(CH3CH(CH2)CH3)2 + CH3C(CH2)CH3", "doubts": ["Some of these results are doubtful; see the notes after them."], "log10 of the calculated channels' forward rate per second at 200, 300 and 400 °C": {"ωB97M-V": [1.4, 3.6, 5.1], "PBE0-D3(BJ)": [2.2, 4.3, 5.7], "r²SCAN-D4": [3.6, 5.4, 6.4], "ωB97M(2)": [1.1, 3.3, 4.9], "CCSD(T)": [1.1, 3.3, 4.9]}, "notes_on_the_results": {"doubts": ["This molecule is one of the check's. At 140 °C and high pressure, ωB97M-V's rate for single molecules is 280 times too fast."]}}}}, "simulated_growth": {"about": "Simulated every 25 °C. Growth is the metal's atoms a nm² in the last cycle, and counts from 0.15. It's unlimited, as in chemical vapour deposition, if it's over 30 or if a dose of the precursor by itself still deposits over a quarter as much after 200 to 1,900 s of it, on the shared steps, which lack any traps or routes that this cycle's add. That deposit may then still be changing, by tenfold or more. What one reactant deposits otherwise is named at about that share, and etching is a net loss of the metal. Such rates assume an endless supply of gas. Self-limited growth needn't be saturated, since the cycle may clear the residues that stop a reactant by itself. A window is where growth is self-limited, the metal's share of the deposit is within 9 at.% of the film's, the precursor doesn't go on depositing with its residues, and no foreign solid is named. One is named only if it's favoured at the end of every dose (in unlimited growth, of the precursor's), among the elements and the incomplete set of compounds, nearly all binary, that were calculated. The face also has to hold over one atom a nm² of each of its foreign elements, even if only in whole ligands, so a solid may be favoured within a window too. Of several, the one that gains most for each of its atoms is named, though another may be more stable. All four functionals put every checked deposition from a halide, a carbonyl or RuO4 too far uphill, by about half of its enthalpy's mean size, so a lack of growth, or etching, may be false even where they agree.", "doubt": "As the precursor lands, a ligand already lets go of much of its hold on the metal, so its binding includes that, and its first barriers aren't those of the whole molecule. Whether a search finds such a form is partly chance, and can make similar precursors' binding differ by over 2 eV. The precursor's carbon has no sink in the model's main runs, so any that stays shuts the face, and limits the growth by assumption. A lack of deposition by the precursor alone, or a window's upper end, is therefore no sign that it's stable. In the other limit, if its carbon can also become graphite with no barrier, which may be too easy, the precursor alone first goes on depositing at 500 °C in rev-vdW-DF2. Only bare C atoms and chains become graphite, so any other fragments can jam the face, and delay that by over 100 K.", "rev-vdW-DF2": {"outcomes": {"50 °C": "no growth of RuAl, with solid C favoured", "75 to 125 °C": "no growth of RuAl, with solid Al2O3 favoured", "150 °C": "the cycles deposit an excess of the co-reactant's metal, with solid Al2O3 favoured", "175 to 275 °C": "no growth of RuAl, with solid Al2O3 favoured", "300 °C": "the cycles deposit an excess of the co-reactant's metal, with solid Al2O3 favoured", "325 °C": "no growth of RuAl, with solid Al2O3 favoured", "350 to 450 °C": "no growth of RuAl, with solid C favoured", "475 to 500 °C": "no growth of RuAl, with solid C favoured; the co-reactant by itself, from the clean face, goes on depositing its own metal", "525 to 650 °C": "the cycles deposit an excess of the co-reactant's metal, with solid C favoured; the co-reactant by itself, from the clean face, goes on depositing its own metal"}, "°C": [100, 150, 200, 250, 300, 350, 400], "Ru in a cycle": [0, 0, 0, 0, 0, 0, 0], "Al in a cycle": [0, 1.3, 0.036, 0.16, 1.3, 0.17, 0.28], "Ru from the precursor alone, with no sink for its carbon": [0, 0, 0, 0, 0.0058, 0, 0], "Ru from the precursor alone, if its residues can form solids, and its carbon graphite, with no barrier": [0, 0, 0.013, 0, 0, 0, 0], "atoms from Al(CH3CH(CH2)CH3)3 alone, in one dose after a long exposure of the clean face": [0, 0, 0.11, 0.03, 0.045, 0.058, 0.075], "still_changing_in_the_last_cycle": "75, 125, 175 to 225 and 275 to 525 °C", "C left in broken ligands by its first dose": [8.7, 9.1, 12, 12, 12, 11, 17], "at_400_°C_where_the_cycles_give_no_growth": {"left_on_each_nm2": {"Al*": 14, "CCCC*": 3.9, "Al(CH3CH(CH2)CH3)*": 2.0, "Al(acac)*": 0.99}}}, "r²SCAN+rVV10": {"outcomes": {"50 to 100 °C": "no growth of RuAl, with solid C favoured", "125 °C": "no growth of RuAl, with solid Al2O3 favoured", "150 °C": "the cycles deposit an excess of the co-reactant's metal, with solid Al2O3 favoured", "175 °C": "the cycles deposit an excess of the co-reactant's metal, with solid Al2O3 favoured; the co-reactant by itself, from the clean face, goes on depositing its own metal", "200 °C": "no growth of RuAl, with solid Al2O3 favoured; the co-reactant by itself, from the clean face, goes on depositing its own metal", "225 to 275 °C": "no growth of RuAl, with solid Al2O3 favoured", "300 to 350 °C": "the cycles deposit an excess of the co-reactant's metal, with solid Al2O3 favoured", "375 to 475 °C": "no growth of RuAl, with solid C favoured", "500 to 550 °C": "no growth of RuAl, with solid C favoured; the co-reactant by itself, from the clean face, goes on depositing its own metal", "575 to 650 °C": "the cycles deposit an excess of the co-reactant's metal, with solid C favoured; the co-reactant by itself, from the clean face, goes on depositing its own metal"}, "°C": [100, 150, 200, 250, 300, 350, 400], "Ru in a cycle": [0, 0, 0, 0, 0, 0, 0], "Al in a cycle": [0, 1.0, 0.18, 0.1, 1.0, 2.5, 0], "Ru from the precursor alone, with no sink for its carbon": [0, 0.013, 0, 0, 0, 0, 0], "Ru from the precursor alone, if its residues can form solids, and its carbon graphite, with no barrier": [0, 0, 0, 0.0085, 0, 0, 0], "atoms from Al(CH3CH(CH2)CH3)3 alone, in one dose after a long exposure of the clean face": [0, 0, 0.17, 0.021, 0.029, 0.019, 0.0082], "still_changing_in_the_last_cycle": "125, 200 to 225, 300 to 375 and 575 °C", "C left in broken ligands by its first dose": [10, 10, 12, 12, 12, 12, 10], "at_400_°C_where_the_cycles_give_no_growth": {"left_on_each_nm2": {"Al*": 14, "CCCC*": 3.8, "Al(CH3CH(CH2)CH3)*": 3.1, "CCC*": 0.13}}}, "optB88-vdW": {"outcomes": {"50 °C": "no growth of RuAl, with solid C favoured", "75 to 200 °C": "no growth of RuAl, with solid Al2O3 favoured", "225 to 275 °C": "no growth of RuAl, with solid Al2O3 favoured; the co-reactant by itself, from the clean face, goes on depositing its own metal", "300 to 325 °C": "the cycles deposit an excess of the co-reactant's metal, with solid Al2O3 favoured", "350 to 425 °C": "no growth of RuAl, with solid C favoured", "450 to 500 °C": "no growth of RuAl, with solid C favoured; the co-reactant by itself, from the clean face, goes on depositing its own metal", "525 to 650 °C": "the cycles deposit an excess of the co-reactant's metal, with solid C favoured; the co-reactant by itself, from the clean face, goes on depositing its own metal"}, "°C": [100, 150, 200, 250, 300, 350, 400], "Ru in a cycle": [0, 0, 0, 0, 0, 0, 0], "Al in a cycle": [0, 0.4, 0.15, 0.17, 2.1, 0.25, 0.28], "Ru from the precursor alone, with no sink for its carbon": [0, 0.029, 0, 0, 0, 0, 0], "Ru from the precursor alone, if its residues can form solids, and its carbon graphite, with no barrier": [0, 0, 0.009, 0, 0.0073, 0, 0], "atoms from Al(CH3CH(CH2)CH3)3 alone, in one dose after a long exposure of the clean face": [0, 0, 0.13, 0.21, 0.12, 0.074, 0.079], "still_changing_in_the_last_cycle": "175 to 250 and 300 to 525 °C", "C left in broken ligands by its first dose": [7.9, 8.3, 12, 12, 12, 10, 16], "at_400_°C_where_the_cycles_give_no_growth": {"left_on_each_nm2": {"Al*": 14, "CCCC*": 4.2, "Al(CH3CH(CH2)CH3)*": 1.6, "Al(acac)*": 1.3}}}, "RPBE": {"outcomes": {"50 to 125 °C": "no growth of RuAl", "150 °C": "no growth of RuAl, with solid Al4C3 favoured", "175 °C": "the cycles deposit an excess of the co-reactant's metal, with solid Al4C3 favoured", "200 to 600 °C": "no growth of RuAl, with solid C favoured", "625 to 650 °C": "no growth of RuAl, with solid C favoured; the co-reactant by itself, from the clean face, goes on depositing its own metal"}, "°C": [100, 150, 200, 250, 300, 350, 400], "Ru in a cycle": [0, 0, 0, 0, 0, 0, 0], "Al in a cycle": [0, 0.37, 0.0099, 0.0066, 0.0088, 0.012, 0.025], "Ru from the precursor alone, with no sink for its carbon": [0, 0, 0, 0, 0, 0, 0], "Ru from the precursor alone, if its residues can form solids, and its carbon graphite, with no barrier": [0, 0, 0, 0, 0, 0, 0], "still_changing_in_the_last_cycle": "125, 200, 450 to 500 and 550 to 650 °C", "C left in broken ligands by its first dose": [0, 0, 0, 0, 0, 0, 0], "at_400_°C_where_the_cycles_give_no_growth": {"left_on_each_nm2": {"Al*": 14, "C*": 4.0, "Al(CH3CH(CH2)CH3)*": 1.3}}}, "rev-vdW-DF2, if every adsorbate crowds every other": {"50 to 275 °C": "no growth of RuAl, with solid Al2O3 favoured", "300 to 650 °C": "no growth of RuAl, with solid C favoured"}}, "one_simulated_cycle": {"about": "Cycle 100 of rev-vdW-DF2's simulation at 400 °C, on each nm². Only the largest amounts are given.", "doses": [{"dose": "Ru(acac)3", "gases_given_off_less_taken_up": {}, "left_after_its_purge": {"Al*": 14, "CCCC*": 3.9, "Al(CH3CH(CH2)CH3)*": 2.0, "Al(acac)*": 0.99, "CCC*": 0.3}, "change_in_solids": {}}, {"dose": "Al(CH3CH(CH2)CH3)3", "gases_given_off_less_taken_up": {"CH3C(CH2)CH3(g)": 0.81, "H2(g)": 0.4, "Al(CH3CH(CH2)CH3)3(g)": -0.28, "CH3CH(CH3)CH3(g)": 0.011}, "left_after_its_purge": {"Al*": 14, "CCCC*": 3.9, "Al(CH3CH(CH2)CH3)*": 2.0, "Al(acac)*": 0.99, "CCC*": 0.31}, "change_in_solids": {"Al(s)": 0.28}}]}, "simulated_window_up_to_400_°C": {"rev-vdW-DF2": "none", "r²SCAN+rVV10": "none", "optB88-vdW": "none", "RPBE": "none", "agreement": "No functional has one.", "rev-vdW-DF2, if every adsorbate crowds every other": "none"}}